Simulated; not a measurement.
{"formula": "GaRhS3", "space_group": "Pnma", "property": "relaxed structure and formation energy", "method": {"name": "r²SCAN", "program": "dft", "known_error": "On compounds other than oxides and halides in our tests, it missed measured formation enthalpies by 0.06 eV per atom and volumes by 1.6% on average. Its competing phases and elements may have used any of our builds. Put on one zero, their energies agreed within 0.13 meV per atom in nine of ten, but about one magnetic run in fifty ended in another state."}, "notes": ["A learned potential took the relaxation's first steps, and DFT finished it. No distortion of lower symmetry was looked for, except any that an order of spins or orbitals brings, so the crystal may be unstable against one.", "The hull is built from a list of measured and predicted phases of these elements, in the same method. Most of those were relaxed by a learned potential and then loosely by DFT, which in a few left the potential's cell as it was.", "In our tests the cohesive energies of 22 transition metals missed by 0.4 eV per atom on average, and a compound carries its elements' errors in proportion.", "A label such as S1 counts that element's sites, in the structure's order.", "Our list of phases has no other structure of this formula, so none was compared.", "The gap in r²SCAN is typically 20 to 30% too narrow, by our tests."], "values": {"formation_energy_eV_per_atom": -0.72, "energy_above_hull_meV_per_atom": 0, "cohesive_energy_eV_per_atom": 4.15, "band_gap_eV": 1.72, "gap_is_direct": false, "least_direct_gap_eV": 1.76, "density_g_per_cm3": 4.27, "volume_Å3_per_atom": 20.89, "magnetic_order": "none", "dimensions_of_bonding": 3, "is_polar": false, "nearest_neighbours_Å": {"Ga–S": 2.27, "Rh–S": 2.38}, "neighbours": {"Ga": "4 S (1 at 2.27, 2 at 2.28 and 1 at 2.29 Å) [GaS₄ tetrahedron, angles 96 to 122°]", "Rh": "6 S (3 at 2.38, 2 at 2.41 and 1 at 2.42 Å) [RhS₆ octahedron, angles 81 to 99°]", "S1": "1 Ga at 2.27 Å and 2 Rh at 2.41 Å", "S2": "2 Ga at 2.28 Å and 1 Rh at 2.42 Å", "S3": "1 Ga at 2.29 Å and 3 Rh at 2.38 Å"}, "shortest_distances_of_other_pairs_Å": {"Ga–Rh": 3.23, "Ga–Ga": 3.61, "Rh–Rh": 3.61}, "lowest_mixture_of_other_formulas": [{"formula": "Ga2S3", "space_group": "Cc", "share_of_atoms": 0.5, "formation_energy_eV_per_atom": -0.813, "structure_is_from": "the Materials Project"}, {"formula": "Rh2S3", "space_group": "Pbcn", "share_of_atoms": 0.5, "formation_energy_eV_per_atom": -0.626, "structure_is_from": "the Materials Project"}], "energy_above_that_mixture_meV_per_atom": -1}, "structure": {"cell": {"a": 9.698, "b": 3.613, "c": 11.928}, "sites": [["Ga", "4c", 0.2435, 0.25, 0.204], ["Rh", "4c", 0.4058, 0.25, 0.8928], ["S", "4c", 0.2586, 0.25, 0.3941], ["S", "4c", 0.3997, 0.25, 0.6901], ["S", "4c", 0.4351, 0.25, 0.0913]], "relaxed_in": "r²SCAN", "before_relaxation": {"source": "a guess, made by putting other elements into another crystal's structure, and relaxing or resizing it with learned potentials", "space_group": "Pnma", "cell": {"a": 9.667, "b": 3.615, "c": 11.894}, "sites": [["Ga", "4c", 0.2443, 0.25, 0.2049], ["Rh", "4c", 0.4048, 0.25, 0.8943], ["S", "4c", 0.2628, 0.25, 0.3951], ["S", "4c", 0.398, 0.25, 0.6877], ["S", "4c", 0.4371, 0.25, 0.0915]]}}, "notes_on_the_results": {"notes": ["Through its 4 S, Ga shares edges with 2 Rh, and corners with 2 Ga (Ga–S–Ga 105°) and 3 Rh. Through its 6 S, Rh shares edges with 2 Ga and 4 Rh, and corners with 3 Ga.", "The formation energy is relative to α-Ga, fcc Rh and orthorhombic S₈.", "The relaxed crystal is itself among the listed phases, one built by analogy with a form of GaRhSe₃.", "No moments survive from a start with parallel spins.", "The band gap is indirect, from Γ to a point near k = (0.44, 0.25, 0). The least direct gap lies at Γ. Here k is in the reciprocal axes of the conventional cell."]}, "run_times": {"relaxation_and_ground_state": ["The learned potential PET-MAD, first guess at the structure, which DFT may not use (20 atoms): 13 s on 4 vCPUs (AMD EPYC).", "r²SCAN single point, 2 runs (20 atoms): 19 s (24 k-points, spin-polarised) and 20 s (96 k-points) on 4 vCPUs (AMD EPYC).", "r²SCAN relaxation (20 atoms, 24 k-points, 6 steps): 11 s on 16 vCPUs (AMD EPYC).", "r²SCAN single point with band energies (20 atoms, 24 k-points, bands at 67 k-points): 13 s on 16 vCPUs (AMD EPYC).", "r²SCAN single point with band energies, 2 runs (20 atoms, 24 k-points): 16 s (bands at 10 k-points) and 17 s (bands at 15 k-points) on 4 vCPUs (AMD EPYC).", "Together these used 12 vCPU-minutes."]}}